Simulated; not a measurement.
{"formula": "FeGeO3", "space_group": "C2/c", "property": "shifts of the vibrations at Γ with pressure", "method": {"name": "harmonic modes at Γ, from force constants by displacements in r²SCAN+U, in cells with 2% less and more volume, with the shape and atoms relaxed, in the same magnetic order", "program": "The DFT code, with our own scripts for the modes and their slopes", "known_error": "We haven't tested a magnet's slopes against measurement, but in 14 insulators without moments, half of 62 measured slopes, all under 10 cm⁻¹ per GPa, were met within 0.4."}, "notes": ["A Grüneisen parameter is −d ln ν/d ln V, and a slope is that times the frequency over the bulk modulus, both at zero pressure and 0 K.", "In our tests, two codes' Grüneisen parameters differed by up to 0.15 for lines above 170 cm⁻¹, and mostly by up to 0.4 for those from 90 to 150, and none under 90 was compared. For a line near 90 cm⁻¹ that pressure softens fast, they were −5.9 and −4.4.", "Polar modes are taken at their transverse frequencies.", "The cell's angles change too, so the axes' changes needn't add up to the volume's.", "The remaining notes are on the crystal's structure and ground state.", "In our tests on oxides, the gap in r²SCAN with a U missed measured ones by 0.5 eV on average, and was about as often too wide as too narrow.", "r²SCAN+U can choose the wrong magnetic order, or give one to a crystal that really has none."], "caution": "Some of these results are doubtful; see the notes after them.", "structure": {"cell": {"a": 9.823, "b": 9.163, "c": 5.211, "beta": 101.79}, "sites": [["Fe", "4e", 0, 0.0914, 0.25], ["Fe", "4e", 0, 0.7294, 0.25], ["Ge", "8f", 0.1994, 0.4078, 0.2834], ["O", "8f", 0.1159, 0.2596, 0.1186], ["O", "8f", 0.1195, 0.09, 0.6415], ["O", "8f", 0.1413, 0.4346, 0.5851]], "relaxed_in": "r²SCAN+U (U = 2.5 eV on Fe)", "starting_structure": "a measured one from the Crystallography Open Database"}, "values": {"highest_mode_slope_cm-1_per_GPa": 4.7, "highest_mode_gruneisen_parameter": 0.68, "least_gruneisen_parameter_of_modes_from_50_cm-1": -0.54, "modes": [{"frequency_cm-1": 103, "symmetry": "Bg", "allowed_in": "Raman", "gruneisen_parameter": -0.2, "slope_cm-1_per_GPa": -0.2, "kinetic_energy_and_motion": "Ge 55%, Fe 28%, O 18%"}, {"frequency_cm-1": 109, "symmetry": "Ag", "allowed_in": "Raman", "gruneisen_parameter": 1.3, "slope_cm-1_per_GPa": 1.2, "kinetic_energy_and_motion": "Ge 75%, O 24%"}, {"frequency_cm-1": 133, "symmetry": "Ag", "allowed_in": "Raman", "gruneisen_parameter": 0.9, "slope_cm-1_per_GPa": 1.0, "kinetic_energy_and_motion": "Fe 49%, Ge 34%, O 17%"}, {"frequency_cm-1": 138, "symmetry": "Bu", "allowed_in": "infrared", "gruneisen_parameter": 0.0, "slope_cm-1_per_GPa": 0.0, "kinetic_energy_and_motion": "Fe 72%, Ge 16%"}, {"frequency_cm-1": 145, "symmetry": "Bg", "allowed_in": "Raman", "gruneisen_parameter": 2.5, "slope_cm-1_per_GPa": 3.0, "kinetic_energy_and_motion": "Fe 78%"}, {"frequency_cm-1": 145, "symmetry": "Ag", "allowed_in": "Raman", "gruneisen_parameter": 0.1, "slope_cm-1_per_GPa": 0.2, "kinetic_energy_and_motion": "Fe 55%, Ge 27%, O 18%"}, {"frequency_cm-1": 147, "symmetry": "Bg", "allowed_in": "Raman", "gruneisen_parameter": 1.9, "slope_cm-1_per_GPa": 2.3, "kinetic_energy_and_motion": "Fe 77%, Ge 15%"}, {"frequency_cm-1": 155, "symmetry": "Bu", "allowed_in": "infrared", "gruneisen_parameter": 2.1, "slope_cm-1_per_GPa": 2.8, "kinetic_energy_and_motion": "Fe 57%, Ge 30%"}, {"frequency_cm-1": 161, "symmetry": "Au", "allowed_in": "infrared", "gruneisen_parameter": 0.3, "slope_cm-1_per_GPa": 0.4, "kinetic_energy_and_motion": "Ge 39%, Fe 37%, O 24%"}, {"frequency_cm-1": 164, "symmetry": "Bg", "allowed_in": "Raman", "gruneisen_parameter": 0.4, "slope_cm-1_per_GPa": 0.5, "kinetic_energy_and_motion": "O 44%, Fe 31%, Ge 25%"}, {"frequency_cm-1": 187, "symmetry": "Au", "allowed_in": "infrared", "gruneisen_parameter": 2.31, "slope_cm-1_per_GPa": 3.6, "kinetic_energy_and_motion": "Fe 72%, Ge 17%"}, {"frequency_cm-1": 195, "symmetry": "Bg", "allowed_in": "Raman", "gruneisen_parameter": 0.63, "slope_cm-1_per_GPa": 1.0, "kinetic_energy_and_motion": "Fe 54%, Ge 26%, O 21%"}, {"frequency_cm-1": 199, "symmetry": "Bu", "allowed_in": "infrared", "gruneisen_parameter": -0.54, "slope_cm-1_per_GPa": -0.9, "kinetic_energy_and_motion": "O 58%, Fe 31%"}, {"frequency_cm-1": 216, "symmetry": "Bu", "allowed_in": "infrared", "gruneisen_parameter": 0.54, "slope_cm-1_per_GPa": 1.0, "kinetic_energy_and_motion": "Fe 41%, Ge 35%, O 24%"}, {"frequency_cm-1": 225, "symmetry": "Ag", "allowed_in": "Raman", "gruneisen_parameter": 2.43, "slope_cm-1_per_GPa": 4.6, "kinetic_energy_and_motion": "Fe 45%, Ge 33%, O 22%"}, {"frequency_cm-1": 225, "symmetry": "Bu", "allowed_in": "infrared", "gruneisen_parameter": 1.06, "slope_cm-1_per_GPa": 2.0, "kinetic_energy_and_motion": "O 49%, Fe 37%"}, {"frequency_cm-1": 241, "symmetry": "Ag", "allowed_in": "Raman", "gruneisen_parameter": 1.13, "slope_cm-1_per_GPa": 2.3, "kinetic_energy_and_motion": "O 55%, Fe 25%, Ge 20%"}, {"frequency_cm-1": 242, "symmetry": "Bg", "allowed_in": "Raman", "gruneisen_parameter": 1.27, "slope_cm-1_per_GPa": 2.6, "kinetic_energy_and_motion": "Ge 38%, O 36%, Fe 27%"}, {"frequency_cm-1": 245, "symmetry": "Bu", "allowed_in": "infrared", "gruneisen_parameter": 1.34, "slope_cm-1_per_GPa": 2.7, "kinetic_energy_and_motion": "O 61%, Fe 32%"}, {"frequency_cm-1": 247, "symmetry": "Au", "allowed_in": "infrared", "gruneisen_parameter": 0.65, "slope_cm-1_per_GPa": 1.4, "kinetic_energy_and_motion": "O 76%, Ge 20%"}, {"frequency_cm-1": 263, "symmetry": "Au", "allowed_in": "infrared", "gruneisen_parameter": 1.5, "slope_cm-1_per_GPa": 3.3, "kinetic_energy_and_motion": "Ge 40%, Fe 37%, O 22%"}, {"frequency_cm-1": 272, "symmetry": "Bg", "allowed_in": "Raman", "gruneisen_parameter": 1.03, "slope_cm-1_per_GPa": 2.4, "kinetic_energy_and_motion": "O 73%, Fe 24%"}, {"frequency_cm-1": 278, "symmetry": "Bg", "allowed_in": "Raman", "gruneisen_parameter": 0.81, "slope_cm-1_per_GPa": 1.9, "kinetic_energy_and_motion": "O 56%, Fe 25%, Ge 19%"}, {"frequency_cm-1": 280, "symmetry": "Au", "allowed_in": "infrared", "gruneisen_parameter": 0.73, "slope_cm-1_per_GPa": 1.7, "kinetic_energy_and_motion": "Ge 46%, O 46%"}, {"frequency_cm-1": 291, "symmetry": "Ag", "allowed_in": "Raman", "gruneisen_parameter": 1.35, "slope_cm-1_per_GPa": 3.3, "kinetic_energy_and_motion": "O 52%, Ge 30%, Fe 18%"}, {"frequency_cm-1": 295, "symmetry": "Bu", "allowed_in": "infrared", "gruneisen_parameter": 1.18, "slope_cm-1_per_GPa": 2.9, "kinetic_energy_and_motion": "O 83%"}, {"frequency_cm-1": 310, "symmetry": "Au", "allowed_in": "infrared", "gruneisen_parameter": 0.33, "slope_cm-1_per_GPa": 0.9, "kinetic_energy_and_motion": "O 85%"}, {"frequency_cm-1": 321, "symmetry": "Ag", "allowed_in": "Raman", "gruneisen_parameter": 0.78, "slope_cm-1_per_GPa": 2.1, "kinetic_energy_and_motion": "O 94%"}, {"frequency_cm-1": 325, "symmetry": "Bg", "allowed_in": "Raman", "gruneisen_parameter": 1.05, "slope_cm-1_per_GPa": 2.9, "kinetic_energy_and_motion": "O 38%, Fe 33%, Ge 29%"}, {"frequency_cm-1": 328, "symmetry": "Bu", "allowed_in": "infrared", "gruneisen_parameter": 0.52, "slope_cm-1_per_GPa": 1.4, "kinetic_energy_and_motion": "O 52%, Fe 24%, Ge 24%"}, {"frequency_cm-1": 357, "symmetry": "Bu", "allowed_in": "infrared", "gruneisen_parameter": 0.58, "slope_cm-1_per_GPa": 1.7, "kinetic_energy_and_motion": "O 80%, Fe 15%"}, {"frequency_cm-1": 360, "symmetry": "Ag", "allowed_in": "Raman", "gruneisen_parameter": 0.97, "slope_cm-1_per_GPa": 2.9, "kinetic_energy_and_motion": "O 92%"}, {"frequency_cm-1": 365, "symmetry": "Au", "allowed_in": "infrared", "gruneisen_parameter": 1.02, "slope_cm-1_per_GPa": 3.1, "kinetic_energy_and_motion": "O 83%"}, {"frequency_cm-1": 374, "symmetry": "Bg", "allowed_in": "Raman", "gruneisen_parameter": 0.67, "slope_cm-1_per_GPa": 2.1, "kinetic_energy_and_motion": "O 91%"}, {"frequency_cm-1": 390, "symmetry": "Ag", "allowed_in": "Raman", "gruneisen_parameter": 0.79, "slope_cm-1_per_GPa": 2.6, "kinetic_energy_and_motion": "O 85%"}, {"frequency_cm-1": 407, "symmetry": "Au", "allowed_in": "infrared", "gruneisen_parameter": 0.41, "slope_cm-1_per_GPa": 1.4, "kinetic_energy_and_motion": "O 75%, Ge 23%"}, {"frequency_cm-1": 407, "symmetry": "Bg", "allowed_in": "Raman", "gruneisen_parameter": 0.49, "slope_cm-1_per_GPa": 1.7, "kinetic_energy_and_motion": "O 70%, Ge 19%"}, {"frequency_cm-1": 428, "symmetry": "Bu", "allowed_in": "infrared", "gruneisen_parameter": 0.51, "slope_cm-1_per_GPa": 1.9, "kinetic_energy_and_motion": "O 73%"}, {"frequency_cm-1": 445, "symmetry": "Ag", "allowed_in": "Raman", "gruneisen_parameter": 0.77, "slope_cm-1_per_GPa": 2.9, "kinetic_energy_and_motion": "O 92%"}, {"frequency_cm-1": 447, "symmetry": "Au", "allowed_in": "infrared", "gruneisen_parameter": 0.64, "slope_cm-1_per_GPa": 2.4, "kinetic_energy_and_motion": "O 99%"}, {"frequency_cm-1": 450, "symmetry": "Bg", "allowed_in": "Raman", "gruneisen_parameter": 0.66, "slope_cm-1_per_GPa": 2.5, "kinetic_energy_and_motion": "O 88%"}, {"frequency_cm-1": 524, "symmetry": "Bu", "allowed_in": "infrared", "gruneisen_parameter": 1.09, "slope_cm-1_per_GPa": 4.8, "kinetic_energy_and_motion": "O 80%, Ge 19%; stretches Ge–O"}, {"frequency_cm-1": 549, "symmetry": "Ag", "allowed_in": "Raman", "gruneisen_parameter": 1.03, "slope_cm-1_per_GPa": 4.8, "kinetic_energy_and_motion": "O 83%, Ge 16%"}, {"frequency_cm-1": 566, "symmetry": "Bg", "allowed_in": "Raman", "gruneisen_parameter": 0.91, "slope_cm-1_per_GPa": 4.3, "kinetic_energy_and_motion": "O 76%, Ge 24%; stretches Ge–O"}, {"frequency_cm-1": 575, "symmetry": "Au", "allowed_in": "infrared", "gruneisen_parameter": 1.16, "slope_cm-1_per_GPa": 5.6, "kinetic_energy_and_motion": "O 83%, Ge 16%; stretches Ge–O"}, {"frequency_cm-1": 706, "symmetry": "Bg", "allowed_in": "Raman", "gruneisen_parameter": 0.81, "slope_cm-1_per_GPa": 4.8, "kinetic_energy_and_motion": "O 87%; stretches Ge–O"}, {"frequency_cm-1": 706, "symmetry": "Ag", "allowed_in": "Raman", "gruneisen_parameter": 0.24, "slope_cm-1_per_GPa": 1.4, "kinetic_energy_and_motion": "O 91%; stretches Ge–O"}, {"frequency_cm-1": 707, "symmetry": "Bu", "allowed_in": "infrared", "gruneisen_parameter": 0.26, "slope_cm-1_per_GPa": 1.5, "kinetic_energy_and_motion": "O 91%; stretches Ge–O"}, {"frequency_cm-1": 716, "symmetry": "Au", "allowed_in": "infrared", "gruneisen_parameter": 0.87, "slope_cm-1_per_GPa": 5.2, "kinetic_energy_and_motion": "O 88%; stretches Ge–O"}, {"frequency_cm-1": 737, "symmetry": "Bu", "allowed_in": "infrared", "gruneisen_parameter": 0.91, "slope_cm-1_per_GPa": 5.6, "kinetic_energy_and_motion": "O 84%, Ge 16%; stretches Ge–O"}, {"frequency_cm-1": 770, "symmetry": "Ag", "allowed_in": "Raman", "gruneisen_parameter": 0.87, "slope_cm-1_per_GPa": 5.6, "kinetic_energy_and_motion": "O 81%, Ge 19%; stretches Ge–O"}, {"frequency_cm-1": 771, "symmetry": "Bg", "allowed_in": "Raman", "gruneisen_parameter": 0.66, "slope_cm-1_per_GPa": 4.3, "kinetic_energy_and_motion": "O 86%; stretches Ge–O"}, {"frequency_cm-1": 784, "symmetry": "Au", "allowed_in": "infrared", "gruneisen_parameter": 0.36, "slope_cm-1_per_GPa": 2.4, "kinetic_energy_and_motion": "O 96%; stretches Ge–O"}, {"frequency_cm-1": 801, "symmetry": "Bu", "allowed_in": "infrared", "gruneisen_parameter": 0.7, "slope_cm-1_per_GPa": 4.7, "kinetic_energy_and_motion": "O 88%; stretches Ge–O"}, {"frequency_cm-1": 802, "symmetry": "Bg", "allowed_in": "Raman", "gruneisen_parameter": 0.47, "slope_cm-1_per_GPa": 3.2, "kinetic_energy_and_motion": "O 94%; stretches Ge–O"}, {"frequency_cm-1": 811, "symmetry": "Ag", "allowed_in": "Raman", "gruneisen_parameter": 0.72, "slope_cm-1_per_GPa": 4.9, "kinetic_energy_and_motion": "O 92%; stretches Ge–O"}, {"frequency_cm-1": 818, "symmetry": "Au", "allowed_in": "infrared", "gruneisen_parameter": 0.68, "slope_cm-1_per_GPa": 4.7, "kinetic_energy_and_motion": "O 86%; stretches Ge–O"}], "bulk_modulus_GPa": 119, "percent_change_of_axes_for_1_percent_of_volume": {"a": 0.35, "b": 0.42, "c": 0.33}}, "measured": ["Measured on FeGeO3 (phase not stated): bulk modulus 90 GPa."], "ground_state": {"method": "r²SCAN+U", "program": "dft", "energy_above_hull_meV_per_atom": 8, "magnetic_order": "antiferromagnetic"}, "notes_on_the_results": {"notes": ["Those differ slightly, which adds to the error of any difference between the runs, and can by itself fail a check.", "A separate calculation of its harmonic spectrum, by frozen waves, found no imaginary mode at its own wavevectors."]}, "run_times": {"this_property": ["r²SCAN+U relaxation in a fixed cell, 7 runs (40 atoms, 84 k-points, spin-polarised): from 45 s (2 steps) to 1.8 min (5 steps) on 16 vCPUs (AMD EPYC), summing to 10 min.", "r²SCAN+U finite-difference Γ-point phonons with their ground state, 2 runs (40 atoms, 54 k-points, spin-polarised): 39 to 60 min each on 16 vCPUs.", "r²SCAN+U finite-difference Γ-point phonons with their ground state (40 atoms, 54 k-points, spin-polarised): 3.9 h on 16 vCPUs (Intel Xeon).", "Together these used 91 vCPU-hours."]}}